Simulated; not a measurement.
{"formula": "C12H24CuN10O8", "space_group": "P-1", "property": "Bader charges", "method": {"name": "r²SCAN+rVV10, with Bader's analysis of the density", "program": "our DFT code", "known_error": "In our tests on over 100 crystals, our DFT code's and VASP's mean charges of an element differed by 0.01 e in the median, and by about 0.3 e at most, in perchlorates, where our DFT code's match a calculation with all the electrons."}, "notes": ["Sites are numbered by element in the order of the structure's list, and are given only where an element's atoms differ by 0.05 e or more.", "A Bader charge is not an oxidation state: in a salt it's usually smaller, and in an alloy it also counts how the atoms share the space.", "Our own script averages the atoms' charges, and gives any maximum of the density on a bond between two like atoms of a non-metal or metalloid to those atoms.", "The remaining notes are on the crystal's structure and ground state.", "r²SCAN binds monovalent Cu in oxides too weakly against divalent Cu and the metal, by about 0.1 eV for each Cu atom in our test against measurement. So it makes Cu₂O unstable against CuO and Cu, though the real one is stable.", "Without a U, the gap in r²SCAN+rVV10 of a compound with moments on an open d shell can be several times too narrow.", "r²SCAN+rVV10 can choose the wrong magnetic order, or give one to a crystal that really has none."], "caution": "The crystal's structure or ground state is in some doubt; see the notes after the results.", "structure": {"cell": {"a": 6.673, "b": 8.021, "c": 9.621, "alpha": 83.65, "beta": 81.84, "gamma": 71.45}, "sites": [["Cu", "1a", 0, 0, 0], ["C", "2i", 0.1092, 0.9049, 0.7055], ["C", "2i", 0.1317, 0.6677, 0.8684], ["C", "2i", 0.1619, 0.7972, 0.5947], ["C", "2i", 0.184, 0.5515, 0.7637], ["C", "2i", 0.1985, 0.616, 0.6232], ["C", "2i", 0.2507, 0.4963, 0.5112], ["O", "2i", 0.2072, 0.1212, 0.9225], ["O", "2i", 0.2634, 0.7943, 0.1422], ["O", "2i", 0.3661, 0.319, 0.0346], ["O", "2i", 0.4792, 0.9459, 0.2839], ["N", "2i", 0.0925, 0.842, 0.8405], ["N", "2i", 0.2494, 0.5446, 0.3733], ["N", "2i", 0.3062, 0.3201, 0.533], ["N", "2i", 0.3058, 0.3945, 0.3108], ["N", "2i", 0.3391, 0.2611, 0.4057], ["H", "2i", 0.0796, 0.0461, 0.6878], ["H", "2i", 0.1209, 0.6209, 0.9782], ["H", "2i", 0.1769, 0.8533, 0.4875], ["H", "2i", 0.2104, 0.4126, 0.7923], ["H", "2i", 0.2387, 0.7098, 0.2195], ["H", "2i", 0.2632, 0.1892, 0.9809], ["H", "2i", 0.3258, 0.0696, 0.8503], ["H", "2i", 0.3291, 0.8643, 0.1878], ["H", "2i", 0.3591, 0.3465, 0.1328], ["H", "2i", 0.4262, 0.0551, 0.3351], ["H", "2i", 0.4427, 0.1494, 0.6511], ["H", "2i", 0.4883, 0.7053, 0.0117]], "relaxed_in": "r²SCAN+rVV10", "starting_structure": "a measured one from the Crystallography Open Database"}, "values": {"mean_charges_e": {"Cu": 1.25, "C": 0.35, "O": -1.27, "N": -0.63, "H": 0.46}, "charges_of_unlike_sites_e": {"C1": 0.52, "C2": 0.53, "C3": 0.0, "C4": 0.01, "C5": 0.02, "C6": 1.02, "N1": -1.32, "N2": -0.73, "N3": -0.73, "N4": -0.17, "N5": -0.18, "H1": 0.1, "H2": 0.12, "H3": 0.09, "H4": 0.11, "H5": 0.62, "H6": 0.66, "H7": 0.64, "H8": 0.63, "H9": 0.63, "H10": 0.63, "H11": 0.63, "H12": 0.63}, "mean_basin_volumes_Å3": {"Cu": 9.5, "C": 9.5, "O": 18.2, "N": 13.5, "H": 3.2}}, "ground_state": {"method": "r²SCAN+rVV10", "program": "our DFT code", "energy_above_hull_meV_per_atom": 197, "magnetic_order": "ferromagnetic", "kind_of_order_is_decided_in_this_method": false}, "notes_on_the_results": {"notes": ["The remaining notes are on the crystal's structure and ground state.", "Its volume ends 6% smaller than in the measured structure from which it began. The calculation leaves out thermal and zero-point expansion.", "The magnetic order is undecided, since the lowest states are too close to rank with confidence."]}, "run_times": {"this_property": ["Our DFT code, r²SCAN+rVV10 single point with Bader charges (55 atoms, 96 k-points, spin-polarised): 86 s on 16 vCPUs (AMD EPYC)."]}}